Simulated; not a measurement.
{"what": "Modifying a surface, as before an etch: added H, on bare Cu(110)", "coverage": "16 H atoms in the cell, which is 22.3 per nm², or 2 for each (1×1) cell of the unreconstructed face", "series": "The coverage changes, through 1, 2, 4, 6, 8, 12 and 16 in the cell.", "method": "Plane-wave PAW DFT in our DFT code, with a smooth cutoff centred on 570 eV, a Γ-centred 3×5 mesh, a dipole correction, and Gaussian smearing of 0.2 eV, extrapolated to zero. Slabs and gases were relaxed in r²SCAN+rVV10. RPBE and rev-vdW-DF2 are single points on the r²SCAN+rVV10 structures and lattice, and of those only rev-vdW-DF2 has dispersion. The cell keeps the untreated lattice, so a modified layer can be strained. Energies have no zero-point, thermal or spin–orbit terms, and none is a barrier. Each slab's energy had a search for lower electronic states, spin-polarised ones included. Each gas is the lowest of a few shapes, in each functional's own lowest spin, which needn't be the measured ground state.", "starting_surface": "Cu₆₄, over 71.7 Å². The slab was cut from the bulk crystal, with 8 atomic layers. The lowest 3 are held at the bulk's places.", "search": "Basin hopping with short anneals, on the learned potentials PET-MAD-XS and PET-MAD-S (1.6), which have no spin, tried 22,212 structures, with the added atoms on the surface, in its bonds and beneath it. The lowest structures with other added elements were also tried here, first on a learned potential. The surface's own atoms could move, but none was added or lost. A structure didn't count if a molecule had come off (but for a hydride that hydrogen bonds hold), if two like added atoms had bonded, if one lay among the held atoms, or if it stood over 6 Å above the starting top. DFT calculated 16 of them and relaxed 2, with PET-MAD-S choosing the optimiser's steps. DFT ranked them without spin, apart from the few that had a search for lower states. The lowest in this cell needn't be the real surface's form, nor one that it can reach.", "known_errors": "This kind's check against measurements passed for structures, and missed for energies and levels. In r²SCAN+rVV10, 25 bond lengths of adatoms on metals, Si and Ge were off by a mean 1.3% (0.03 Å), and the commonest site was right in all 30 layers, though for I on Ni(100) the lowest structure was a rebuilt one, and not the measured overlayer. It overbound H, O, Cl and I on metals by a mean 12% of the bond to the free atom (0.41 eV in 14 cases, against a mark of 8%), and by 28% in the four with a halogen. On those 14, rev-vdW-DF2 erred by 12% and RPBE by 5%. They take the lowest calculated coverage, which can be below the measured one. In r²SCAN+rVV10, eight changes of a work function, ionisation energy or electron affinity were off by a mean 38% (0.51 eV, against a mark of 25%), and 11 of 12 measured signs were right. The largest error was 87% (2.6 eV), for O on diamond, where the search found a rebuilt layer that the real surface needn't have. Against nine measured enthalpies of reactions among main-group gases, the bare electronic energies were off by a mean 2% (0.16 eV) in r²SCAN+rVV10, 8% in RPBE, 5% in rev-vdW-DF2 and 2% in HSE06. Against four of tungsten's fluorides, which also lack spin–orbit coupling, r²SCAN+rVV10 overbound by a mean 7% (0.9 eV). Removal energies haven't been checked against measurements, and aren't etch rates. They can jump by several eV between coverages, with how well the hole heals. Of about 1,600 whose remaining atoms another calculation also reached, a fifth were over 10% lower with the rest in its lowest known form. RPBE's removal energies can be far below the others'. In one test each on Si, TiN and HfO₂, relaxing the slabs in RPBE at its own volume raised them by 1, 5 and 19% (up to 0.65 eV), which closed under a fifth of that difference. A second search, twice as hard and from another seed, ended over 0.05 eV a cell above or below the first in 3 of 78 plain overlayers, and in 33 of 76 rebuilt layers. Those 33 differed by a median 3% of the mean reaction energy (0.04 eV), and four by over 10%. On the same structures and one k-point, VASP differed from our DFT code by a mean 0.7% in both 173 reaction energies (0.01 eV) and 100 removal energies (0.03 eV).", "lowest_structure_in_r²SCAN+rVV10": "The added atoms lie on the surface, and break none of its back bonds.", "reaction_energies_eV (negative is downhill)": [{"reaction": "1/2 H₂(g) → H(surface)", "mean_from_the_starting_surface": {"r²SCAN+rVV10": -0.12, "RPBE": 0.15, "rev-vdW-DF2": 0.0}, "methods_on_its_sign": "they disagree", "mean_from_12_to_16_in_the_cell": {"r²SCAN+rVV10": 0.19, "RPBE": 0.44, "rev-vdW-DF2": 0.26}}, {"reaction": "H(g) → H(surface)", "mean_from_the_starting_surface": {"r²SCAN+rVV10": -2.45, "RPBE": -2.14, "rev-vdW-DF2": -2.43}, "methods_on_its_sign": "they agree"}], "taking_off_an_atom": {"about": "The energy to take one atom of the surface into the gas, alone or with ligands from within 5 Å. PET-MAD-S ranked up to 12 unlike atoms that have enough within that reach, mostly with only their own and the nearest others, and DFT relaxed what the easiest of those left behind. That had no further search, so each value is an upper bound on its reaction's energy in this cell. A lone atom was taken from a modified site. Bonds and moves are net changes, since a like atom can drop into the hole. Only these products were tried.", "from_this_surface": [{"leaves_as": "Cu(g)", "its_unpaired_electrons_in_r²SCAN+rVV10": 1, "energy_eV": {"r²SCAN+rVV10": 4.39, "RPBE": 3.17, "rev-vdW-DF2": 3.86}, "methods_on_the_sign": "they agree", "bonds_cut": {"Cu–Cu": 7, "Cu–H": 4}, "net_bonds_gained_by_the_rest": {"Cu–H": 8}, "atoms_tried": 2, "largest_move_of_the_rest_Å": 2.27}, {"leaves_as": "CuH(g)", "its_unpaired_electrons_in_r²SCAN+rVV10": 0, "energy_eV": {"r²SCAN+rVV10": 3.67, "RPBE": 2.3, "rev-vdW-DF2": 3.06}, "methods_on_the_sign": "they agree", "bonds_cut": {"Cu–Cu": 7, "Cu–H": 4}, "net_bonds_gained_by_the_rest": {"Cu–H": 4}, "its_ligands": "It had 1 of its 1 ligand already.", "atoms_tried": 2, "largest_move_of_the_rest_Å": 2.26}], "from_the_starting_surface": [{"leaves_as": "Cu(g)", "its_unpaired_electrons_in_r²SCAN+rVV10": 1, "energy_eV": {"r²SCAN+rVV10": 4.51, "RPBE": 3.31, "rev-vdW-DF2": 3.91}, "methods_on_the_sign": "they agree", "bonds_cut": {"Cu–Cu": 7}, "atoms_tried": 3, "largest_move_of_the_rest_Å": 0.06}]}, "the_modified_layer": {"about": "All in r²SCAN+rVV10, as means over each group. For the surface's own atoms, two numbers are the values before and after the modification. Bonds are judged by distance. A back bond joins two of the starting surface's atoms, other than H and terminal groups, and counts as broken once it's 25% longer or another atom has gone into it. ICOHP (more negative for a stronger covalent bond, and not a bond energy) and the bond order ICOBI come from our DFT code's own, still provisional projection, and compare only between bonds of the same elements. Bader's charges are left out where their basins are in doubt. Löwdin's depend on the projection, and show only trends.", "added_atoms": [{"atoms": "8 H, bonded to 4 Cu", "height_over_those_Å": 0.49, "Bader_charge_e": -0.25, "Löwdin_charge_e": -0.34, "H–Cu": {"length_Å": 1.756, "range_Å": [1.72, 1.79], "ICOHP_eV": -1.15, "ICOBI": 0.14}}, {"atoms": "8 H, bonded to 2 Cu", "height_over_those_Å": 1.02, "Bader_charge_e": -0.26, "Löwdin_charge_e": -0.35, "H–Cu": {"length_Å": 1.623, "ICOHP_eV": -1.71, "ICOBI": 0.23}}], "lowest_and_highest_added_atom_over_the_starting_top_Å": [0.02, 1.24], "mean_distance_to_the_nearest_like_added_atom_Å": {"H": 2.5}, "the_surface's_atoms": [{"atoms": "8 Cu, bonded to 2 H of the added atoms", "rise_Å": -0.02, "Bader_charge_e": [-0.01, 0.17], "change_of_Löwdin_charge_e": 0.21, "back_bonds_an_atom": {"before": 11.0, "kept": 11.0}, "kept_back_bonds": {"to": "Cu", "length_Å": [2.509, 2.544], "ICOHP_eV": [-0.84, -0.7], "ICOBI": [0.113, 0.093]}}, {"atoms": "8 Cu, bonded to 4 H of the added atoms", "rise_Å": 0.21, "Bader_charge_e": [0.0, 0.34], "change_of_Löwdin_charge_e": 0.45, "back_bonds_an_atom": {"before": 7.0, "kept": 7.0}, "kept_back_bonds": {"to": "Cu", "length_Å": [2.474, 2.568], "ICOHP_eV": [-0.93, -0.58], "ICOBI": [0.142, 0.083]}}], "broken_back_bonds_in_the_cell": 0}, "levels_eV": {"work_function_before_and_after": {"r²SCAN+rVV10": [4.54, 5.78], "RPBE": [4.3, 5.48], "rev-vdW-DF2": [4.73, 5.8]}, "its_change": {"r²SCAN+rVV10": 1.24, "RPBE": 1.19, "rev-vdW-DF2": 1.07}}, "other_structures": {"others_that_r²SCAN+rVV10_relaxed_to_within_0.01_to_0.2_eV_a_cell": 0, "some_with_other_sites_or_bonds (which needn't be the next lowest)": [{"r²SCAN+rVV10_energy_above_this_one_eV_a_cell": 0.62, "added_atoms": "8 H bonded to 3 Cu; 4 H bonded to 2 Cu; 4 H bonded to 4 Cu. Broken bonds of the surface's own: 16. New ones: 8."}]}, "structure": {"about": "Relaxed in r²SCAN+rVV10, in Cartesian Å, and without its 32 deepest atoms.", "cell": [[10.07, 0.0, 0.0], [0.0, 7.121, 0.0], [0.0, 0.0, 28.0]], "added": ["H 6.29 3.56 11.96", "H 3.77 7.12 11.96", "H 8.81 7.12 11.96", "H 6.29 7.12 11.96", "H 1.26 7.12 11.96", "H 8.81 3.56 11.96", "H 3.77 3.56 11.96", "H 1.26 3.56 11.96", "H 5.03 1.78 10.74", "H 7.55 1.78 10.74", "H 2.52 5.34 10.74", "H 5.03 5.34 10.74", "H 10.07 5.34 10.74", "H 2.52 1.78 10.74", "H 7.55 5.34 10.74", "H 10.07 1.78 10.74"], "others": ["Cu 7.55 0.00 10.94", "Cu 5.03 3.56 10.94", "Cu 2.52 0.00 10.94", "Cu 5.03 0.00 10.94", "Cu 10.07 3.56 10.94", "Cu 10.07 0.00 10.94", "Cu 2.52 3.56 10.94", "Cu 7.55 3.56 10.94", "Cu 8.81 5.34 9.57", "Cu 3.78 5.34 9.57", "Cu 6.29 5.34 9.57", "Cu 1.26 5.34 9.57", "Cu 3.78 1.78 9.57", "Cu 8.81 1.78 9.57", "Cu 1.26 1.78 9.57", "Cu 6.29 1.78 9.57", "Cu 5.03 3.56 8.29", "Cu 2.52 0.00 8.29", "Cu 10.07 3.56 8.29", "Cu 7.55 7.12 8.29", "Cu 7.55 3.56 8.29", "Cu 2.52 3.56 8.29", "Cu 10.07 7.12 8.29", "Cu 5.03 0.00 8.29", "Cu 6.29 1.78 7.03", "Cu 8.81 1.78 7.03", "Cu 3.78 1.78 7.03", "Cu 6.29 5.34 7.03", "Cu 8.81 5.34 7.03", "Cu 1.26 5.34 7.03", "Cu 3.78 5.34 7.03", "Cu 1.26 1.78 7.03"]}, "run_times": ["r²SCAN+rVV10 relaxation of the starting surface in our DFT code, with other functionals' single points (64 atoms): 1,625 s on 16 vCPUs (AMD EPYC).", "r²SCAN+rVV10 relaxations of a gas in our DFT code, with other functionals' single points, 4 runs (1 to 2 atoms): 29 to 164 s each on 8 vCPUs (AMD EPYC).", "relaxations with the treatment undone, on the learned potential PET-MAD-S (1.6): 94 s on 32 vCPUs (Intel Xeon).", "r²SCAN+rVV10 relaxations of the surfaces that products leave behind, in our DFT code, with other functionals' single points, 2 runs (63 to 79 atoms): 877 to 2,827 s each on 32 vCPUs (AMD EPYC, AMD EPYC 9755).", "basin hopping on the learned potentials PET-MAD-XS and PET-MAD-S (1.6), 2 runs (80 atoms): 1,609 to 2,638 s each on 16 vCPUs (AMD EPYC, Intel Xeon).", "r²SCAN+rVV10 relaxations of a coverage's candidates in our DFT code, with other functionals' single points (80 atoms): 3,944 s on 32 vCPUs (Intel Xeon).", "relaxations with a learned potential, and not DFT (80 atoms): 1 s on one shared H100."]}